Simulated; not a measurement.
{"formula": "Ba3Nb2O2(PO4)4", "space_group": "P-1", "property": "point defect", "of": {"defect": "Nb vacancy"}, "method": {"name": "r²SCAN supercell at one k-point, searched from several starting structures in PBEsol, corrected for its size, and set against HSE06's band edges", "program": "VASP 6.6.1, with our DFT code for the band edges and the permittivity, and pydefect 0.10.1 for the correction", "known_error": "This sort of defect wasn't checked systematically, but donors' levels deeper than 0.1 eV were 0.4 eV from measured ones on average, and anion vacancies' 0.6 eV; formation energies were 0.5 eV off for Schottky and Frenkel pairs, nearly all in halides, and a like calculation of neutral oxygen vacancies was 0.8 eV off."}, "notes": ["Charges from +3 to −5 were calculated, in a supercell of 81 atoms whose images lie 11.1 Å apart. There, at one mean-value k-point, away from Γ, VASP relaxed 80 defect structures with PBEsol, and then, with r²SCAN, the best at each charge that the defect held. A relaxation stops, often at its first step in the second functional, once it is predicted to gain under 4 meV more in the first or 8 meV in the second, and that gain is counted. One that runs out of steps may have up to 50 meV left. The size correction (after Kumagai and Oba) uses a static permittivity of 8.2 to 12.4 by axis.", "Only the nearest neighbours are listed, so longer bonds may be left out.", "The remaining notes are on the crystal's structure and ground state.", "In a wide-gap oxide of Ti, V, Nb, Ta, Mo or W, the gap in r²SCAN is typically 0 to 15% below the measured edge of absorption, by our tests."], "caution": "Some of these results are doubtful; see the notes after them.", "values": {"stable_charges": null, "transition_levels": null}, "structure": {"cell": {"a": 4.943, "b": 8.986, "c": 9.564, "alpha": 87.42, "beta": 79.97, "gamma": 78.92}, "sites": [["Ba", "1a", 0, 0, 0], ["Ba", "2i", 0.5056, 0.7706, 0.4067], ["Nb", "2i", 0.2339, 0.6162, 0.7714], ["P", "2i", 0.2034, 0.6306, 0.1396], ["P", "2i", 0.3188, 0.1232, 0.2793], ["O", "2i", 0.034, 0.7525, 0.2406], ["O", "2i", 0.0462, 0.1871, 0.2169], ["O", "2i", 0.0652, 0.4902, 0.1396], ["O", "2i", 0.249, 0.0676, 0.4304], ["O", "2i", 0.232, 0.5691, 0.5956], ["O", "2i", 0.2558, 0.6919, 0.9878], ["O", "2i", 0.4677, 0.2608, 0.2865], ["O", "2i", 0.4881, 0.5718, 0.1913], ["O", "2i", 0.4935, 0.0011, 0.1797]], "relaxed_in": "r²SCAN", "starting_structure": "a measured one from the Crystallography Open Database"}, "ground_state": {"method": "r²SCAN", "program": "our DFT code", "energy_above_hull_meV_per_atom": 0, "magnetic_order": "none"}, "notes_on_the_results": {"notes": ["The band edges are HSE06's, by our DFT code, 4.9 eV apart. Aligned by the mean electrostatic potential, HSE06's valence-band top lies 0.80 eV below r²SCAN's, and its conduction-band bottom 0.44 eV above r²SCAN's, whose gap is 3.66 eV with the supercell's settings. Unless it is said below, a deep level stays put while those edges move, so its depth changes by that edge's shift.", "The defect's levels aren't settled, since at a charge of +2 the whole cell rearranged. Started from the same rearrangement, the perfect supercell gains nothing that matters in PBEsol, so the rearrangement is the defect's own, and reaches too far for this cell.", "The study goes on without counting those runs of the defect, so none of the numbers below is settled. As the Fermi level rises through the gap, the defect's charge goes from +2 to +1, then 0, then −1, then −3, then −4, then −5. (+2/+1) lies 0.55 eV above the valence-band top and 4.35 eV below the conduction-band bottom. (+1/0) lies 0.83 eV above the valence-band top and 4.06 eV below the conduction-band bottom. (0/−1) lies 1.83 eV above the valence-band top and 3.06 eV below the conduction-band bottom. (−1/−3) lies 2.59 eV above the valence-band top and 2.30 eV below the conduction-band bottom. It takes more than one electron at once, but there the charge −2 lies 0.05 eV higher, so near that a negative U isn't shown. (−3/−4) lies 4.06 eV above the valence-band top and 0.84 eV below the conduction-band bottom. (−4/−5) lies 4.50 eV above the valence-band top and 0.39 eV below the conduction-band bottom.", "At a charge of −5, one Ba atom nearby moves 1.5 Å towards the site, and then has 5 O at 2.44 to 2.86 Å. At a charge of −4, with one unpaired electron and 94% of the atoms' spin on one O, one O atom nearby moves 1.3 Å away from the site, and then has 3 Ba at 2.67 to 2.71 Å and 6 O at 2.75 to 3.23 Å, while 2 other O atoms move 0.7 to 0.9 Å away from the site. At a charge of −3, one O atom nearby moves 3.4 Å, and then has 1 O at 1.50 Å. At a charge of −1, one O atom nearby moves 1.8 Å, and then has 2 O at 1.42 to 1.51 Å, while 2 other O atoms move 0.9 to 1.0 Å. At a charge of 0, with one unpaired electron and 91% of the atoms' spin on two O, one O atom nearby moves 1.9 Å, into the empty site, and then has 1 O at 1.23 Å, while 2 other O atoms move 1.4 to 1.6 Å.", "Formation energy, not settled: 6.55 eV with the Fermi level in mid-gap (5.78 eV at the valence-band top and −1.74 eV at the conduction-band bottom), under the conditions of growth that favour the defect most, with a chemical potential, counted from the element at 0 K, of −7.53 eV for Nb, in equilibrium with O₂ gas at 1000 K and 1 bar, solid Ba₂P₂O₇ from the Materials Project and solid NbO(PO₄) from the Materials Project. Under the conditions that favour it least, it costs 5.75 eV more. Where the energy is below zero, the defect would form until it had moved the Fermi level.", "At a charge of −3 the defect can capture a hole from the valence-band top, which frees 2.54 eV. Its luminescence isn't settled, since its levels aren't, so these numbers are only for information. The atoms then rearrange, by 15.8 amu^½ Å in mass-weighted distance, and give 1.07 eV to phonons, so the emission peaks at 1.47 eV. Of that relaxation, 0.20 eV is the correction for the cell's size, mostly for the ions' polarisation beyond it. The motion and its forces are only those within the cell. An atom moves by 1.5 Å or more, so that distance is too long if a like site lies nearer. By the forces that set off that motion, the phonons' mean energy is 32 meV, and so the Huang–Rhys factor is 34. That makes the band 0.43 eV wide at half its height in the cold, and 0.59 eV at 300 K. The two states' parabolas cross 0.51 eV up, which is the classical barrier to capture without light. Any error in HSE06's gap passes into these energies. This capture is at the level (−2/−3), 2.54 eV above the valence-band top and 2.35 eV below the conduction-band bottom. That isn't among the levels above, since the state at a charge of −2 misses being stable by 0.05 eV where it comes nearest. In that state, with one unpaired electron and 60% of the atoms' spin on one O, one O atom nearby moves 1.6 Å, and then has 1 O at 1.36 Å, while one other O atom moves 1.0 Å.", "At a charge of +2 and −3 at least one starting structure didn't settle, or rearranged the whole cell, and is left out. At a charge of −3 or above, the vacancy's holes can bond the anions around it in many ways. So further starting structures brought those anions together, or moved one towards the empty site. The most promising new structures, if any, were also relaxed in r²SCAN, and count where it finds them clearly lower. A still lower one isn't ruled out. At a charge of −5 the correction for the cell's size is 5.3 eV. It takes the charge as a point, and hasn't been tested here at so high a charge, so what rests on that state is less sure than usual.", "These further numbers aren't settled. Another state at a charge of +2 isn't counted, since the whole cell rearranged. If it is counted, then by r²SCAN's own states, at +3, +2, +1, 0, −1, −2, −3, −4 and −5, (+2/0) lies 1.05 eV above the valence-band top."]}, "run_times": {"this_property": ["Our DFT code, r²SCAN single point (27 atoms, 24 k-points): 17 s on 4 vCPUs (AMD EPYC).", "Our DFT code, HSE06 single point with band energies (27 atoms, 16 k-points, bands at 1 k-point): 2.6 min on 16 vCPUs (AMD EPYC).", "Our DFT code, r²SCAN single point with band energies (27 atoms, 54 k-points, bands at 4 k-points): 11 s on 16 vCPUs (AMD EPYC).", "Our DFT code, r²SCAN DFPT Γ-point phonons, permittivity and Born charges with their ground state (27 atoms, 24 k-points, further k-points of its own for the field's response): 68 s on 16 vCPUs (AMD EPYC).", "pydefect, finite-size charge corrections, 92 runs: 2 to 3 s each on 4 vCPUs, summing to 3.7 min.", "Its runs, timed or not, include those on the perfect crystal, and any on an element, but not those behind its hull of competing phases."]}}